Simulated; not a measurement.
{"formula": "K2Na4Be2O5", "space_group": "P4_2/mnm", "property": "electric field gradients and quadrupole couplings", "method": {"name": "r²SCAN", "program": "dft", "known_error": "In our tests on 74 crystals, 83 quadrupole couplings of various elements lay typically 10% from the measured ones, and within 25% four times in five, though small ones can be far off."}, "notes": ["The gradients are for atoms at rest. Vzz is the tensor's principal value of largest size. A coupling is the size of eQVzz/h, for the isotope's tabulated quadrupole moment Q (Stone, IAEA, INDC(NDS)-0833, 2021). A site's number counts its element's sites in the structure's order.", "The remaining notes are on the crystal's structure and ground state.", "The gap in r²SCAN is typically 20 to 30% too narrow, by our tests."], "values": {"sites": {"K": {"Vzz_1e21_V_per_m2": 2.44, "asymmetry": 0.65, "isotope": "39K", "quadrupole_coupling_size_MHz": 3.55, "highest_NQR_line_MHz": 1.9}, "Na1": {"Vzz_1e21_V_per_m2": 1.11, "asymmetry": 0.0, "Vzz_axis": "along c", "isotope": "23Na", "quadrupole_coupling_size_MHz": 2.78, "highest_NQR_line_MHz": 1.39}, "Na2": {"Vzz_1e21_V_per_m2": -1.07, "asymmetry": 0.08, "Vzz_axis": "along c (towards a neighbouring O)", "isotope": "23Na", "quadrupole_coupling_size_MHz": 2.7, "highest_NQR_line_MHz": 1.35}, "Be": {"Vzz_1e21_V_per_m2": 1.24, "asymmetry": 0.29, "isotope": "9Be", "quadrupole_coupling_size_MHz": 1.58, "highest_NQR_line_MHz": 0.803}, "O1": {"Vzz_1e21_V_per_m2": -5.01, "asymmetry": 0.36, "isotope": "17O", "quadrupole_coupling_size_MHz": 3.1, "highest_NQR_line_MHz": 0.909}, "O2": {"Vzz_1e21_V_per_m2": -3.11, "asymmetry": 0.56, "isotope": "17O", "quadrupole_coupling_size_MHz": 1.92, "highest_NQR_line_MHz": 0.547}}}, "structure": {"cell": {"a": 5.923, "c": 9.948}, "sites": [["K", "4f", 0.32, 0.32, 0], ["Na", "4d", 0, 0.5, 0.25], ["Na", "4e", 0, 0, 0.2256], ["Be", "4g", 0.1873, 0.8127, 0], ["O", "2a", 0, 0, 0], ["O", "8j", 0.2257, 0.2257, 0.3619]], "relaxed_in": "r²SCAN", "starting_structure": "a calculated one from the Materials Project"}, "ground_state": {"method": "r²SCAN", "program": "dft", "energy_above_hull_meV_per_atom": 0, "magnetic_order": "none"}, "run_times": {"this_property": ["r²SCAN single point with electric field gradients (26 atoms, 128 k-points): 19 s on 4 vCPUs (AMD EPYC)."]}}